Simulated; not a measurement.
{"formula": "HgIn5Br6", "space_group": "C2/m", "property": "band gap", "method": {"name": "HSE06, without phonons or spin–orbit coupling, but for the values that name the coupling", "program": "dft", "known_error": "We have no test on such magnets, and in our tests on 44 magnetic insulators of 3d metals HSE06 missed the measured gap by 0.7 eV on average."}, "notes": ["Whether the gap is direct is judged in the zone of the magnetic cell, which is twice as large as the crystal's primitive cell and folds its bands.", "That is with the moments along c, and is only an estimate, since a magnet's band edges may be other states in the two methods.", "The remaining notes are on the crystal's structure and ground state.", "r²SCAN+rVV10 can choose the wrong magnetic order, or give one to a crystal that really has none."], "values": {"band_gap_eV": 0.58, "gap_type": "indirect", "least_direct_gap_eV": 0.66, "band_gap_with_spin_orbit_eV": 0.57, "sizes_of_the_largest_moments_within_atomic_spheres_μB": {"In": 0.28}}, "structure": {"cell": {"a": 8.8, "b": 11.915, "c": 7.488, "beta": 103.03}, "sites": [["Hg", "2a", 0, 0, 0], ["In", "2d", 0, 0.5, 0.5], ["In", "4g", 0, 0.2917, 0], ["In", "4h", 0, 0.1381, 0.5], ["Br", "4i", 0.3234, 0, 0.7854], ["Br", "8j", 0.2043, 0.3306, 0.7033]], "relaxed_in": "r²SCAN+rVV10", "starting_structure": "a calculated one from the Alexandria database"}, "ground_state": {"method": "r²SCAN+rVV10", "program": "dft", "energy_above_hull_meV_per_atom": 93, "band_gap_eV": 0.23, "band_gap_with_spin_orbit_eV": 0.22, "magnetic_order": "antiferromagnetic"}, "notes_on_the_results": {"notes": ["The gap with spin–orbit coupling is HSE06's, less the 0.01 eV that the coupling takes from the gap in r²SCAN+rVV10 on this structure.", "The coupling changes the ground state's gap by at most a third, and on average narrows its direct gaps by under a third of the least one, so the bands are taken not to be inverted by it."]}, "run_times": {"this_property": ["HSE06 single point with band energies, 2 runs (24 atoms, 12 k-points, spin-polarised): 86 s (bands at 5 k-points) and 90 s (bands at 6 k-points) on 32 vCPUs (Intel Xeon)."]}}